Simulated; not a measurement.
{"material": "amorphous AlLuO₃ on GaSb", "family": "amorphous insulators on silicon, germanium and other cubic channels", "design": {"channel": "GaSb", "host": "Al", "guest": "Lu", "share": 0.5, "nitrogen": 0}, "what": "one periodic stack of amorphous AlLuO₃ and GaSb(001), with two interfaces", "formula": "Al33Ga48Lu33O111Sb40", "method": "A stack is periodic, with two abrupt interfaces on GaSb(001), and has no native oxide, interlayer, hydrogen or fixed charge. Both of the channel's faces end in Ga. The insulator has just enough extra anions to take the electrons of the faces' cut bonds. The insulator was melted and quenched between the faces by the learned potential PET-MAD, with every mass set to 25 u, under restraints that keep the channel whole, its back bonds free of anions, the anions apart and the film unpolarised. Then r²SCAN relaxed it for up to about eight steps at one k-point, with the channel's inner planes held, and lined up the two sides by the potentials at their atoms. The insulator's edges are medians over 6 cells of the glass alone, which PET-MAD quenched and r²SCAN relaxed. They are from PBE0 with 1/ε∞ of exact exchange, in one snapshot of PET-MAD's zero-point and 300 K vibrations. The channel's edges are HSE06's at r²SCAN's lattice, with the valence edge raised as spin–orbit coupling raises r²SCAN's. The code is our DFT code, but for the channel's lattice and spin–orbit shift and the glass's ε∞, which are VASP's.", "check_against_measurements": {"summary": "This method failed its check, against internal photoemission from one group on 12 channels and photoemission from seven groups on silicon. Between channels, a change in the insulator's conduction edge over the channel's valence edge was 0.68 eV off (root mean square), where 0.5 was allowed and predicting no change gives 0.70. A change of insulator was 0.69 eV off for electrons, against 0.64, and 0.87 for holes, against 0.92. Without silica, both were about twice as far off as predicting no change. Against internal photoemission, the conduction edges of insulators other than silica lay 0.5 eV too low on silicon, on average, and 0.5 eV too high on germanium. Barriers for holes were 0.7 eV too high on average, and Al₂O₃'s and HfO₂'s on silicon 0.9 to 2.3 eV too high. Nine of the alloy channels weren't compared, SiGe among them. The channel's gap, which the barrier for electrons subtracts, is unchecked, as are the density, the permittivity and the bonds.", "properties": {}}, "caveats": ["The potential feels no long-range field, and it sets where the ions near the interface end up, and so the interface's dipole. Melting eight pairs again in r²SCAN moved their mean barriers by up to 0.7 eV, and the standard errors leave that out.", "A stack has a gap if r²SCAN gives it over 0.3 eV at its one k-point. The others are averaged in, and the mean is unsound if they are the majority.", "By our own rule, a cell is partly crystallised if its cations' strongest Bragg peak is over half a perfect crystal's. Glassy ones have 0.15 to 0.4 of it, and some lie between.", "The hybrid's gaps of these glasses can miss those of real films by about 2 eV either way. Silica's is 9.9 eV against a measured 8.9 (Afanas'ev and Stesmans, 2000)."], "against_photoemission": "This very pair wasn't compared. In the check's Al₂O₃ on GaSb, the insulator's conduction edge over the channel's valence edge is within 0.1 eV of one group's measured value, and the barrier for holes is 1.14 eV above what follows from that group's gap of the insulator. This design may miss by another amount.", "this_stack": {"electron_barrier_ev": 2.097, "hole_barrier_ev": 3.784, "r2scan_gap_at_one_k_point_ev": 1.028}, "mean_of_all_stacks": {"electron_barrier_ev": 2.304, "hole_barrier_ev": 3.576, "percent_with_a_gap": 90.0}, "partly_crystallised": false, "strongest_bragg_peak_of_the_cations": 0.133, "mean_atom_of_the_channel_faces": {"bonds_to_insulator_anions": 2.125, "bonds_to_insulator_cations": 0.188, "bonds_along_the_face": 0.0, "share_with_under_four_bonds": 0.0}, "largest_force_left_ev_angstrom": 0.076, "quench_ps": 13.8, "structure_from_learned_potential": {"lattice_angstrom": [[12.272, 0.0, 0.0], [0.0, 12.272, 0.0], [0.0, 0.0, 32.194]], "sites_fractional": [["Ga", 0.0498, 0.0312, 0.4755], ["Ga", 0.2148, 0.2467, 0.4708], ["Ga", 0.9964, 0.5343, 0.4885], ["Ga", 0.2898, 0.7798, 0.4773], ["Ga", 0.4509, 0.009, 0.471], ["Ga", 0.7757, 0.2076, 0.504], ["Ga", 0.5405, 0.5337, 0.4812], ["Ga", 0.7283, 0.7477, 0.4631], ["Sb", 0.0969, 0.388, 0.431], ["Sb", 0.3603, 0.1471, 0.4224], ["Sb", 0.1367, 0.8752, 0.4314], ["Sb", 0.3741, 0.6169, 0.4306], ["Sb", 0.6414, 0.3681, 0.4392], ["Sb", 0.8834, 0.1323, 0.434], ["Sb", 0.6146, 0.9007, 0.4259], ["Sb", 0.8772, 0.6276, 0.4272], ["Ga", 0.9963, 0.2526, 0.3808], ["Ga", 0.2511, 0.0005, 0.3797], ["Ga", 0.0032, 0.7526, 0.3815], ["Ga", 0.243, 0.4955, 0.3829], ["Ga", 0.5121, 0.2686, 0.383], ["Ga", 0.7567, 0.0081, 0.3819], ["Ga", 0.5017, 0.7531, 0.3822], ["Ga", 0.7452, 0.4932, 0.3836], ["Sb", 0.125, 0.125, 0.3335], ["Sb", 0.375, 0.375, 0.3335], ["Sb", 0.125, 0.625, 0.3335], ["Sb", 0.375, 0.875, 0.3335], ["Sb", 0.625, 0.125, 0.3335], ["Sb", 0.875, 0.375, 0.3335], ["Sb", 0.625, 0.625, 0.3335], ["Sb", 0.875, 0.875, 0.3335], ["Ga", 0.0, 0.0, 0.2859], ["Ga", 0.25, 0.25, 0.2859], ["Ga", 0.0, 0.5, 0.2859], ["Ga", 0.25, 0.75, 0.2859], ["Ga", 0.5, 0.0, 0.2859], ["Ga", 0.75, 0.25, 0.2859], ["Ga", 0.5, 0.5, 0.2859], ["Ga", 0.75, 0.75, 0.2859], ["Sb", 0.125, 0.375, 0.2382], ["Sb", 0.375, 0.125, 0.2382], ["Sb", 0.125, 0.875, 0.2382], ["Sb", 0.375, 0.625, 0.2382], ["Sb", 0.625, 0.375, 0.2382], ["Sb", 0.875, 0.125, 0.2382], ["Sb", 0.625, 0.875, 0.2382], ["Sb", 0.875, 0.625, 0.2382], ["Ga", 0.0, 0.25, 0.1906], ["Ga", 0.25, 0.0, 0.1906], ["Ga", 0.0, 0.75, 0.1906], ["Ga", 0.25, 0.5, 0.1906], ["Ga", 0.5, 0.25, 0.1906], ["Ga", 0.75, 0.0, 0.1906], ["Ga", 0.5, 0.75, 0.1906], ["Ga", 0.75, 0.5, 0.1906], ["Sb", 0.125, 0.125, 0.1429], ["Sb", 0.375, 0.375, 0.1429], ["Sb", 0.125, 0.625, 0.1429], ["Sb", 0.375, 0.875, 0.1429], ["Sb", 0.625, 0.125, 0.1429], ["Sb", 0.875, 0.375, 0.1429], ["Sb", 0.625, 0.625, 0.1429], ["Sb", 0.875, 0.875, 0.1429], ["Ga", 0.0055, 0.995, 0.0958], ["Ga", 0.2535, 0.2476, 0.0962], ["Ga", 0.9972, 0.5027, 0.0954], ["Ga", 0.2481, 0.7531, 0.0926], ["Ga", 0.5069, 0.9939, 0.0953], ["Ga", 0.7507, 0.2498, 0.0949], ["Ga", 0.4992, 0.502, 0.0962], ["Ga", 0.7505, 0.7482, 0.0944], ["Sb", 0.119, 0.3685, 0.0514], ["Sb", 0.3886, 0.1298, 0.0495], ["Sb", 0.1295, 0.8842, 0.0411], ["Sb", 0.375, 0.6222, 0.0466], ["Sb", 0.6225, 0.3787, 0.0484], ["Sb", 0.8841, 0.1237, 0.0503], ["Sb", 0.6139, 0.8577, 0.0464], ["Sb", 0.879, 0.6277, 0.0448], ["Ga", 0.0384, 0.2187, 0.003], ["Ga", 0.2437, 0.0444, 0.0003], ["Ga", 0.978, 0.7757, 0.9964], ["Ga", 0.2633, 0.466, 0.0073], ["Ga", 0.4822, 0.2753, 0.9985], ["Ga", 0.7648, 0.9768, 0.013], ["Ga", 0.4995, 0.72, 0.989], ["Ga", 0.7292, 0.5211, 0.002], ["Al", 0.9818, 0.4254, 0.7353], ["O", 0.664, 0.3274, 0.8635], ["O", 0.1581, 0.1246, 0.7817], ["O", 0.5323, 0.0262, 0.71], ["Al", 0.777, 0.2212, 0.8629], ["Al", 0.8221, 0.9325, 0.9352], ["O", 0.1993, 0.7993, 0.8998], ["Al", 0.4272, 0.9614, 0.9322], ["Lu", 0.5066, 0.3204, 0.8327], ["O", 0.2391, 0.6861, 0.7412], ["O", 0.3171, 0.1095, 0.8648], ["O", 0.8652, 0.0633, 0.7335], ["Lu", 0.7146, 0.4999, 0.8411], ["O", 0.4566, 0.7728, 0.7054], ["Al", 0.7681, 0.722, 0.6763], ["O", 0.7268, 0.4507, 0.9479], ["Al", 0.2292, 0.3267, 0.5548], ["O", 0.7096, 0.0763, 0.6609], ["O", 0.165, 0.1619, 0.9813], ["Al", 0.4961, 0.6002, 0.8527], ["O", 0.0717, 0.6301, 0.6798], ["O", 0.6827, 0.0858, 0.5042], ["O", 0.8213, 0.1977, 0.808], ["O", 0.8058, 0.9029, 0.8151], ["Lu", 0.8858, 0.37, 0.9265], ["Al", 0.3812, 0.364, 0.6091], ["O", 0.1949, 0.9201, 0.8138], ["Al", 0.3336, 0.6974, 0.7], ["O", 0.6368, 0.6895, 0.6586], ["Lu", 0.5318, 0.0797, 0.6452], ["Lu", 0.4059, 0.4075, 0.7178], ["O", 0.6322, 0.728, 0.5739], ["Al", 0.2431, 0.0058, 0.7716], ["O", 0.6116, 0.1275, 0.5883], ["Lu", 0.5721, 0.5748, 0.5983], ["Lu", 0.5036, 0.7605, 0.527], ["O", 0.2267, 0.9318, 0.7252], ["O", 0.6809, 0.1467, 0.7488], ["Lu", 0.9328, 0.8651, 0.6233], ["Al", 0.5803, 0.066, 0.5413], ["Lu", 0.3679, 0.4701, 0.925], ["Lu", 0.784, 0.1713, 0.6122], ["O", 0.7263, 0.5286, 0.5794], ["O", 0.3404, 0.3425, 0.8788], ["O", 0.1384, 0.1374, 0.6907], ["O", 0.6102, 0.6698, 0.4859], ["Lu", 0.9754, 0.078, 0.6799], ["O", 0.3577, 0.5738, 0.8696], ["O", 0.2595, 0.7768, 0.663], ["O", 0.7119, 0.4945, 0.773], ["O", 0.0773, 0.59, 0.8874], ["Lu", 0.4882, 0.1701, 0.746], ["Lu", 0.0239, 0.1184, 0.5629], ["Lu", 0.7003, 0.0461, 0.8054], ["Al", 0.0222, 0.3744, 0.6032], ["O", 0.9153, 0.4571, 0.6852], ["O", 0.109, 0.3521, 0.6457], ["Al", 0.9834, 0.1361, 0.9119], ["Al", 0.5207, 0.7713, 0.6552], ["Al", 0.8954, 0.9224, 0.8592], ["Lu", 0.1144, 0.7853, 0.7122], ["O", 0.0308, 0.5228, 0.6081], ["O", 0.8559, 0.6613, 0.6396], ["O", 0.5129, 0.4086, 0.614], ["Al", 0.9598, 0.5738, 0.6546], ["O", 0.3888, 0.0142, 0.7782], ["O", 0.4788, 0.5623, 0.5369], ["Al", 0.5954, 0.5655, 0.933], ["O", 0.1598, 0.0847, 0.6028], ["O", 0.8664, 0.4496, 0.8678], ["O", 0.5623, 0.232, 0.9512], ["Lu", 0.5059, 0.8967, 0.7516], ["O", 0.3201, 0.4688, 0.7726], ["Lu", 0.1987, 0.5082, 0.6494], ["O", 0.8301, 0.8545, 0.6781], ["O", 0.0324, 0.7073, 0.9486], ["Al", 0.6522, 0.1144, 0.9242], ["O", 0.4925, 0.7397, 0.8487], ["Al", 0.5846, 0.3473, 0.6562], ["O", 0.1467, 0.1331, 0.5044], ["Al", 0.8243, 0.2053, 0.7517], ["O", 0.15, 0.57, 0.8063], ["Lu", 0.1651, 0.2532, 0.7391], ["Lu", 0.2102, 0.9712, 0.8772], ["O", 0.9656, 0.2245, 0.9541], ["O", 0.9001, 0.2245, 0.6644], ["O", 0.8024, 0.7922, 0.5097], ["O", 0.9824, 0.7367, 0.5782], ["O", 0.3215, 0.3598, 0.6585], ["O", 0.0129, 0.8312, 0.7638], ["O", 0.3618, 0.3625, 0.98], ["Al", 0.298, 0.7549, 0.6074], ["O", 0.7898, 0.8528, 0.8927], ["O", 0.6823, 0.9233, 0.7439], ["O", 0.7722, 0.6612, 0.8166], ["O", 0.9207, 0.2256, 0.876], ["O", 0.2083, 0.6453, 0.5958], ["Al", 0.8077, 0.5994, 0.7684], ["O", 0.2131, 0.5261, 0.9562], ["O", 0.7165, 0.3252, 0.6411], ["O", 0.3098, 0.036, 0.9476], ["Al", 0.8282, 0.3425, 0.6737], ["O", 0.4064, 0.8728, 0.4869], ["O", 0.9273, 0.0025, 0.9092], ["Lu", 0.4591, 0.0269, 0.8438], ["O", 0.1266, 0.4439, 0.7305], ["Lu", 0.2275, 0.9601, 0.658], ["Lu", 0.2634, 0.1997, 0.9134], ["Al", 0.8097, 0.4279, 0.5571], ["Lu", 0.2573, 0.4528, 0.8327], ["O", 0.5627, 0.8965, 0.6339], ["O", 0.9891, 0.0091, 0.8285], ["O", 0.0578, 0.9102, 0.6676], ["Lu", 0.295, 0.5553, 0.5299], ["O", 0.6314, 0.6142, 0.8835], ["O", 0.457, 0.6257, 0.9408], ["O", 0.8005, 0.6944, 0.7291], ["O", 0.9306, 0.5205, 0.7719], ["O", 0.7484, 0.2384, 0.923], ["Lu", 0.3128, 0.0513, 0.5719], ["O", 0.5367, 0.3369, 0.7654], ["Al", 0.0758, 0.5623, 0.9423], ["O", 0.3545, 0.0768, 0.6373], ["Al", 0.6887, 0.0407, 0.7116], ["Al", 0.0764, 0.6325, 0.5727], ["O", 0.8862, 0.3514, 0.5942], ["O", 0.787, 0.8813, 0.5863], ["Lu", 0.8134, 0.6804, 0.5623], ["O", 0.5904, 0.9206, 0.546], ["O", 0.4452, 0.8343, 0.956], ["Al", 0.0563, 0.8889, 0.81], ["O", 0.5167, 0.2371, 0.6788], ["O", 0.5369, 0.4879, 0.8263], ["O", 0.1054, 0.3537, 0.8303], ["O", 0.4445, 0.0754, 0.5246], ["O", 0.0061, 0.8174, 0.857], ["Lu", 0.847, 0.8696, 0.7462], ["O", 0.1163, 0.1264, 0.8922], ["O", 0.8511, 0.1399, 0.549], ["O", 0.5398, 0.1578, 0.8144], ["O", 0.7118, 0.0925, 0.871], ["Al", 0.0751, 0.7347, 0.8943], ["O", 0.3239, 0.2454, 0.5834], ["O", 0.7422, 0.3377, 0.5252], ["Lu", 0.2217, 0.2154, 0.6422], ["Lu", 0.0079, 0.4996, 0.8333], ["O", 0.0938, 0.2964, 0.5657], ["O", 0.3356, 0.5583, 0.6879], ["O", 0.2804, 0.4459, 0.5833], ["O", 0.5364, 0.4366, 0.9201], ["O", 0.5786, 0.9187, 0.8153], ["O", 0.3753, 0.9114, 0.884], ["O", 0.3343, 0.2523, 0.7376], ["O", 0.9318, 0.0445, 0.6163], ["O", 0.1139, 0.5804, 0.5228], ["O", 0.984, 0.471, 0.9606], ["O", 0.8659, 0.8758, 0.9828], ["O", 0.7721, 0.3263, 0.7253], ["O", 0.2843, 0.8929, 0.5948], ["O", 0.4348, 0.7062, 0.617], ["Al", 0.6463, 0.8641, 0.5913], ["Al", 0.6511, 0.3991, 0.7411], ["Lu", 0.3661, 0.7448, 0.899], ["O", 0.3228, 0.7251, 0.5315], ["Lu", 0.0186, 0.1906, 0.819], ["Lu", 0.8127, 0.9607, 0.5263], ["O", 0.6343, 0.6295, 0.9804], ["O", 0.9743, 0.2813, 0.7533], ["O", 0.2692, 0.3602, 0.5058], ["O", 0.9866, 0.9794, 0.5243], ["Al", 0.2057, 0.5514, 0.7566], ["O", 0.7261, 0.0218, 0.9577], ["Al", 0.6412, 0.338, 0.9247], ["O", 0.5801, 0.4448, 0.6967], ["O", 0.8962, 0.5289, 0.532], ["O", 0.5313, 0.04, 0.9122], ["Lu", 0.6773, 0.7873, 0.8466]]}, "structure_after_r2scan": {"lattice_angstrom": [[12.272, 0.0, 0.0], [0.0, 12.272, 0.0], [0.0, 0.0, 32.194]], "sites_fractional": [["Ga", 0.0545, 0.023, 0.4749], ["Ga", 0.2164, 0.2386, 0.4709], ["Ga", 0.0, 0.5231, 0.4889], ["Ga", 0.2937, 0.768, 0.4728], ["Ga", 0.4559, 0.9999, 0.4703], ["Ga", 0.7902, 0.1886, 0.5061], ["Ga", 0.5419, 0.5249, 0.4783], ["Ga", 0.7317, 0.7402, 0.4629], ["Sb", 0.1004, 0.3829, 0.4314], ["Sb", 0.3638, 0.1417, 0.4233], ["Sb", 0.1397, 0.8699, 0.4296], ["Sb", 0.3805, 0.6105, 0.4262], ["Sb", 0.6439, 0.3627, 0.4382], ["Sb", 0.8889, 0.1254, 0.4344], ["Sb", 0.6198, 0.8966, 0.4267], ["Sb", 0.8798, 0.621, 0.4273], ["Ga", 0.9949, 0.2512, 0.3812], ["Ga", 0.2515, 0.0003, 0.3795], ["Ga", 0.0018, 0.7507, 0.3816], ["Ga", 0.2422, 0.4935, 0.3821], ["Ga", 0.5113, 0.2662, 0.383], ["Ga", 0.7583, 0.008, 0.3821], ["Ga", 0.5037, 0.7536, 0.3817], ["Ga", 0.7451, 0.4912, 0.3832], ["Sb", 0.125, 0.125, 0.3335], ["Sb", 0.375, 0.375, 0.3335], ["Sb", 0.125, 0.625, 0.3335], ["Sb", 0.375, 0.875, 0.3335], ["Sb", 0.625, 0.125, 0.3335], ["Sb", 0.875, 0.375, 0.3335], ["Sb", 0.625, 0.625, 0.3335], ["Sb", 0.875, 0.875, 0.3335], ["Ga", 0.0, 0.0, 0.2859], ["Ga", 0.25, 0.25, 0.2859], ["Ga", 0.0, 0.5, 0.2859], ["Ga", 0.25, 0.75, 0.2859], ["Ga", 0.5, 0.0, 0.2859], ["Ga", 0.75, 0.25, 0.2859], ["Ga", 0.5, 0.5, 0.2859], ["Ga", 0.75, 0.75, 0.2859], ["Sb", 0.125, 0.375, 0.2382], ["Sb", 0.375, 0.125, 0.2382], ["Sb", 0.125, 0.875, 0.2382], ["Sb", 0.375, 0.625, 0.2382], ["Sb", 0.625, 0.375, 0.2382], ["Sb", 0.875, 0.125, 0.2382], ["Sb", 0.625, 0.875, 0.2382], ["Sb", 0.875, 0.625, 0.2382], ["Ga", 0.0, 0.25, 0.1906], ["Ga", 0.25, 0.0, 0.1906], ["Ga", 0.0, 0.75, 0.1906], ["Ga", 0.25, 0.5, 0.1906], ["Ga", 0.5, 0.25, 0.1906], ["Ga", 0.75, 0.0, 0.1906], ["Ga", 0.5, 0.75, 0.1906], ["Ga", 0.75, 0.5, 0.1906], ["Sb", 0.125, 0.125, 0.1429], ["Sb", 0.375, 0.375, 0.1429], ["Sb", 0.125, 0.625, 0.1429], ["Sb", 0.375, 0.875, 0.1429], ["Sb", 0.625, 0.125, 0.1429], ["Sb", 0.875, 0.375, 0.1429], ["Sb", 0.625, 0.625, 0.1429], ["Sb", 0.875, 0.875, 0.1429], ["Ga", 0.0061, 0.9935, 0.0957], ["Ga", 0.254, 0.2467, 0.0964], ["Ga", 0.9982, 0.5011, 0.0954], ["Ga", 0.2499, 0.7507, 0.0923], ["Ga", 0.5076, 0.992, 0.0953], ["Ga", 0.7521, 0.2482, 0.0949], ["Ga", 0.5, 0.5006, 0.0959], ["Ga", 0.7506, 0.7469, 0.0946], ["Sb", 0.118, 0.3642, 0.0508], ["Sb", 0.3863, 0.1254, 0.0492], ["Sb", 0.1282, 0.8795, 0.0406], ["Sb", 0.3749, 0.6174, 0.0454], ["Sb", 0.6208, 0.3732, 0.0475], ["Sb", 0.8837, 0.1207, 0.0496], ["Sb", 0.612, 0.8532, 0.046], ["Sb", 0.8773, 0.6234, 0.0448], ["Ga", 0.0393, 0.2132, 0.0021], ["Ga", 0.2425, 0.0378, 0.9998], ["Ga", 0.977, 0.7683, 0.9966], ["Ga", 0.2625, 0.4606, 0.0067], ["Ga", 0.4797, 0.2675, 0.9979], ["Ga", 0.7644, 0.9717, 0.0137], ["Ga", 0.5013, 0.7098, 0.9875], ["Ga", 0.7281, 0.5163, 0.0019], ["Al", 0.9851, 0.4085, 0.7333], ["O", 0.6612, 0.3157, 0.8611], ["O", 0.1628, 0.1141, 0.7834], ["O", 0.515, 0.9999, 0.7109], ["Al", 0.7752, 0.2116, 0.8618], ["Al", 0.8172, 0.9215, 0.9363], ["O", 0.197, 0.7887, 0.8996], ["Al", 0.4265, 0.9511, 0.9319], ["Lu", 0.5049, 0.3085, 0.8293], ["O", 0.2388, 0.6789, 0.7465], ["O", 0.315, 0.0982, 0.8647], ["O", 0.8713, 0.0639, 0.7292], ["Lu", 0.7102, 0.4844, 0.8408], ["O", 0.4641, 0.7472, 0.7086], ["Al", 0.7701, 0.693, 0.6739], ["O", 0.724, 0.4442, 0.9469], ["Al", 0.2259, 0.3112, 0.5572], ["O", 0.7194, 0.0412, 0.6617], ["O", 0.1653, 0.1555, 0.9795], ["Al", 0.4926, 0.5878, 0.852], ["O", 0.0734, 0.6229, 0.6806], ["O", 0.6985, 0.0635, 0.5072], ["O", 0.8212, 0.1891, 0.8064], ["O", 0.802, 0.8852, 0.8169], ["Lu", 0.8832, 0.3603, 0.9256], ["Al", 0.3909, 0.3534, 0.604], ["O", 0.186, 0.9079, 0.8141], ["Al", 0.3336, 0.6853, 0.7059], ["O", 0.6399, 0.6628, 0.6555], ["Lu", 0.5436, 0.0473, 0.6484], ["Lu", 0.4126, 0.3908, 0.717], ["O", 0.6313, 0.708, 0.5707], ["Al", 0.2418, 0.9909, 0.7732], ["O", 0.6198, 0.097, 0.5897], ["Lu", 0.5744, 0.5562, 0.5961], ["Lu", 0.5026, 0.7471, 0.5241], ["O", 0.2246, 0.9178, 0.7268], ["O", 0.6834, 0.13, 0.7463], ["Lu", 0.9353, 0.8388, 0.6277], ["Al", 0.5878, 0.0447, 0.5414], ["Lu", 0.3677, 0.4598, 0.9246], ["Lu", 0.7878, 0.1365, 0.6133], ["O", 0.729, 0.5143, 0.5777], ["O", 0.3388, 0.3302, 0.8792], ["O", 0.1479, 0.1239, 0.6914], ["O", 0.6089, 0.6625, 0.4817], ["Lu", 0.9896, 0.0638, 0.6782], ["O", 0.3544, 0.5624, 0.8685], ["O", 0.2667, 0.7622, 0.6665], ["O", 0.712, 0.4577, 0.774], ["O", 0.0754, 0.5815, 0.8863], ["Lu", 0.4904, 0.1482, 0.7426], ["Lu", 0.0372, 0.1004, 0.5654], ["Lu", 0.7016, 0.0347, 0.8047], ["Al", 0.0326, 0.3577, 0.6071], ["O", 0.9256, 0.4401, 0.6828], ["O", 0.1347, 0.333, 0.6439], ["Al", 0.9799, 0.1246, 0.9119], ["Al", 0.5238, 0.7443, 0.6574], ["Al", 0.8901, 0.9116, 0.8608], ["Lu", 0.1122, 0.7732, 0.7157], ["O", 0.0474, 0.5083, 0.6095], ["O", 0.861, 0.6414, 0.6367], ["O", 0.526, 0.3842, 0.6078], ["Al", 0.9684, 0.5594, 0.654], ["O", 0.3862, 0.9972, 0.7805], ["O", 0.481, 0.5461, 0.5338], ["Al", 0.5989, 0.5553, 0.9318], ["O", 0.173, 0.0717, 0.6059], ["O", 0.8634, 0.4391, 0.8663], ["O", 0.5597, 0.2235, 0.9505], ["Lu", 0.5077, 0.8793, 0.7537], ["O", 0.3177, 0.4315, 0.7735], ["Lu", 0.2092, 0.4936, 0.6486], ["O", 0.8355, 0.8212, 0.6839], ["O", 0.0296, 0.6981, 0.9483], ["Al", 0.6509, 0.1052, 0.9237], ["O", 0.4905, 0.727, 0.8475], ["Al", 0.5891, 0.3211, 0.652], ["O", 0.149, 0.1244, 0.5031], ["Al", 0.8307, 0.1991, 0.7499], ["O", 0.1501, 0.5484, 0.8024], ["Lu", 0.167, 0.2408, 0.7404], ["Lu", 0.208, 0.9596, 0.8773], ["O", 0.9644, 0.2157, 0.9533], ["O", 0.9163, 0.2076, 0.6568], ["O", 0.8079, 0.7788, 0.5099], ["O", 0.9886, 0.722, 0.5787], ["O", 0.3448, 0.3642, 0.655], ["O", 0.0012, 0.8177, 0.7649], ["O", 0.3601, 0.3555, 0.9797], ["Al", 0.304, 0.7385, 0.6122], ["O", 0.7844, 0.8404, 0.8942], ["O", 0.691, 0.9098, 0.7444], ["O", 0.7658, 0.6528, 0.8078], ["O", 0.918, 0.2138, 0.8757], ["O", 0.2158, 0.6338, 0.5965], ["Al", 0.8025, 0.5632, 0.766], ["O", 0.2132, 0.5191, 0.955], ["O", 0.7198, 0.2912, 0.6373], ["O", 0.3085, 0.0251, 0.9471], ["Al", 0.8413, 0.3282, 0.6626], ["O", 0.4068, 0.8641, 0.4844], ["O", 0.9218, 0.9918, 0.9096], ["Lu", 0.4589, 0.0172, 0.844], ["O", 0.1288, 0.4266, 0.7285], ["Lu", 0.233, 0.9448, 0.6594], ["Lu", 0.2607, 0.1884, 0.9135], ["Al", 0.8184, 0.415, 0.5594], ["Lu", 0.2534, 0.4382, 0.8332], ["O", 0.5641, 0.8675, 0.6343], ["O", 0.9803, 0.9992, 0.8285], ["O", 0.0649, 0.8933, 0.6676], ["Lu", 0.298, 0.537, 0.527], ["O", 0.6329, 0.6042, 0.8816], ["O", 0.4595, 0.6151, 0.9392], ["O", 0.7912, 0.6478, 0.7246], ["O", 0.9304, 0.4993, 0.7707], ["O", 0.7456, 0.2309, 0.9217], ["Lu", 0.3231, 0.036, 0.5742], ["O", 0.5369, 0.3181, 0.7616], ["Al", 0.0755, 0.5537, 0.9415], ["O", 0.3678, 0.0568, 0.6379], ["Al", 0.733, 0.023, 0.7137], ["Al", 0.0849, 0.6196, 0.5733], ["O", 0.8912, 0.3628, 0.6036], ["O", 0.7881, 0.8558, 0.5886], ["Lu", 0.8182, 0.6647, 0.5625], ["O", 0.5877, 0.9005, 0.5465], ["O", 0.4454, 0.8229, 0.9544], ["Al", 0.0471, 0.8794, 0.8103], ["O", 0.5225, 0.2116, 0.6756], ["O", 0.5333, 0.4776, 0.8245], ["O", 0.1003, 0.3401, 0.8328], ["O", 0.4532, 0.064, 0.5242], ["O", 0.001, 0.8075, 0.8577], ["Lu", 0.8285, 0.8064, 0.7546], ["O", 0.1122, 0.1132, 0.8917], ["O", 0.8648, 0.1263, 0.5516], ["O", 0.5402, 0.1447, 0.8119], ["O", 0.711, 0.0827, 0.8702], ["Al", 0.0719, 0.7257, 0.8945], ["O", 0.3263, 0.2318, 0.5845], ["O", 0.7626, 0.3208, 0.5261], ["Lu", 0.2635, 0.2016, 0.6521], ["Lu", 0.0078, 0.4877, 0.8323], ["O", 0.0877, 0.2837, 0.5649], ["O", 0.3204, 0.5419, 0.6998], ["O", 0.2845, 0.434, 0.5817], ["O", 0.5367, 0.4283, 0.9177], ["O", 0.5803, 0.907, 0.8163], ["O", 0.3743, 0.9002, 0.8835], ["O", 0.3329, 0.2305, 0.7226], ["O", 0.9377, 0.0152, 0.6155], ["O", 0.1181, 0.5687, 0.5227], ["O", 0.9851, 0.4594, 0.9584], ["O", 0.864, 0.8683, 0.9836], ["O", 0.7803, 0.3096, 0.7179], ["O", 0.2966, 0.8742, 0.5964], ["O", 0.4351, 0.6777, 0.6211], ["Al", 0.6458, 0.8404, 0.5907], ["Al", 0.6564, 0.3717, 0.7366], ["Lu", 0.3643, 0.7338, 0.8985], ["O", 0.3251, 0.7066, 0.5249], ["Lu", 0.0171, 0.178, 0.8198], ["Lu", 0.8273, 0.9426, 0.5308], ["O", 0.6371, 0.6247, 0.9782], ["O", 0.9777, 0.2666, 0.7522], ["O", 0.2686, 0.3457, 0.5078], ["O", 0.998, 0.9661, 0.5236], ["Al", 0.2155, 0.532, 0.753], ["O", 0.7235, 0.0142, 0.9579], ["Al", 0.6383, 0.3289, 0.9247], ["O", 0.5846, 0.4206, 0.6925], ["O", 0.9024, 0.5156, 0.5327], ["O", 0.5299, 0.0309, 0.9117], ["Lu", 0.6732, 0.7736, 0.8474]]}, "definitions": "The barrier for holes is the channel's valence edge less the insulator's, and that for electrons is the insulator's conduction edge less the channel's. By our own rule, the glass's valence edge passes over one filled level for every 20 anions, which in oxides usually puts it 0.2 to 0.7 eV under the highest, and with nitrogen can put it further. Its conduction edge passes over up to as many empty levels that are spread over fewer than ten atoms.", "run_times": ["r²SCAN and HSE06 on the channel's crystal in our DFT code (8 atoms): 64 s on 16 vCPUs (AMD EPYC).", "melt, quench and vibrations of the glass with PET-MAD, 6 runs (110 atoms): 2,992 to 3,443 s each on 4 vCPUs (AMD EPYC).", "r²SCAN relaxation of the glass in our DFT code, 6 runs (110 atoms): 153 to 963 s each on 16 vCPUs (AMD EPYC, Intel Xeon).", "levels of the glass in our DFT code, once with HSE06 and twice with dielectric-dependent PBE0, 6 runs (110 atoms): 305 to 1,086 s each on 16 vCPUs (AMD EPYC, Intel Xeon).", "melt and quench of the insulator on the channel with PET-MAD, 10 runs (265 atoms): 640 to 1,580 s each on 16 vCPUs (AMD EPYC, Intel Xeon).", "r²SCAN relaxation of the stack in our DFT code, 10 runs (265 atoms): 433 to 1,292 s each on 16 vCPUs (AMD EPYC, Intel Xeon)."]}